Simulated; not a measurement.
{"formula": "SrSnO3", "space_group": "P2_1/c", "property": "spin–orbit splittings at the band edges", "method": {"name": "r²SCAN with spin–orbit coupling", "program": "dft", "known_error": "In our tests on 11 semiconductors with no atom heavier than tellurium, r²SCAN's split-off energies were typically 5% under the measured ones (in Carrier and Wei, arXiv:cond-mat/0403409), while its gaps are usually too narrow, and its spin splittings have had only one test against measurement (Sakano et al., arXiv:1205.3005)."}, "notes": ["The bands, and so the gap, were made self-consistent with spin–orbit coupling, with no atom moved.", "The crystal has an inversion, which with time reversal keeps every level twofold, so no band's spins are split.", "Coordinates of k are in the reciprocal axes of the conventional cell.", "The remaining notes are on the crystal's structure and ground state.", "The gap in r²SCAN is typically 20 to 30% too narrow, by our tests."], "values": {"r²SCAN_gap_without_the_coupling_eV": 3.21, "r²SCAN_gap_with_the_coupling_eV": 3.21, "valence_top_at": "near k = (0.5, 0.42, 0)", "conduction_bottom_at": "Γ", "valence_spin_splitting_meV": 0, "valence_spin_splitting_coefficient_α_eV_Å": 0, "conduction_spin_splitting_meV": 0, "conduction_spin_splitting_coefficient_α_eV_Å": 0}, "measured": ["Measured on SrSnO3 (Pnma): band gap 4.1 eV.", "Measured on SrSnO3 (Pnma): band gap 3.93 eV.", "Measured on SrSnO3 (Pnma): optical gap 3.88 eV (298 K, direct allowed transition, undoped, UV-visible absorption)."], "structure": {"cell": {"a": 7.359, "b": 5.479, "c": 7.537, "beta": 113.3}, "sites": [["Sr", "4e", 0.1224, 0.2505, 0.1364], ["Sn", "4e", 0.4095, 0.7399, 0.3827], ["O", "4e", 0.1282, 0.6806, 0.7192], ["O", "4e", 0.3194, 0.0876, 0.9605], ["O", "4e", 0.4356, 0.5621, 0.1379]], "relaxed_in": "r²SCAN", "starting_structure": "a calculated one from the Alexandria database"}, "ground_state": {"method": "r²SCAN", "program": "dft", "energy_above_hull_meV_per_atom": 76, "magnetic_order": "none"}, "notes_on_the_results": {"notes": ["Without the coupling, neither edge is a threefold level that lies clear of the other bands, so no split-off energy is given.", "The remaining notes are on the crystal's structure and ground state.", "The crystal lies 76 meV per atom above another structure of this formula, a measured one (COD 9014162) in space group Pnma."]}, "run_times": {"this_property": ["r²SCAN+SOC single point with band energies (20 atoms, 36 k-points, with a search for the band edges over many further k-points): 17 s on 16 vCPUs (AMD EPYC)."]}}